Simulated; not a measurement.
{"material": "amorphous Al₄₁Mg₂₇Hf₁₈Si₁₄ oxide", "nominal_atomic_percent": {"Al": 16.24, "Hf": 7.13, "Mg": 10.69, "O": 60.4, "Si": 5.54}, "how_its_cells_were_made": "The learned potential PET-MAD-S 1.6 cooled 6 melts of about 98 atoms (starting temperature 3200 to 3600 K) at 70 to 80 K/ps, with its pressure corrected to DFT's, to 45% of their starting temperature, and then to 300 K in a few ps. VASP, in r²SCAN+rVV10 without spin, then relaxed each glass's atoms and volume at 0 K. Springs kept the hot anions from pairing. So fast a quench leaves more disorder than a real glass has, and the composition may really crystallise or unmix.", "cell": "Number 2 of 6. One cell's values scatter about the glass's.", "atoms_in_the_cell": {"Al": 16, "Hf": 7, "Mg": 10, "O": 58, "Si": 5}, "structure": {"method": "A learned potential's quench, last relaxed in r²SCAN+rVV10 by our DFT code.", "cubic_cell_side_angstrom": 10.366, "positions_angstrom": {"Al": [[9.85, 0.7, 8.22], [1.61, 1.69, 6.67], [9.63, 8.09, 7.54], [0.7, 9.53, 5.4], [7.17, 1.55, 1.09], [7.55, 4.32, 10.04], [6.27, 9.56, 2.59], [0.81, 0.06, 2.68], [8.69, 1.23, 3.85], [2.26, 1.19, 9.53], [6.32, 0.04, 8.95], [0.87, 6.1, 2.69], [6.13, 4.63, 1.92], [8.38, 5.38, 7.34], [3.86, 4.88, 3.49], [3.22, 0.46, 4.34]], "Hf": [[4.37, 4.98, 6.59], [0.22, 5.95, 9.9], [7.36, 2.73, 6.76], [4.21, 2.24, 1.81], [9.04, 4.8, 4.02], [1.32, 3.24, 3.87], [8.81, 9.15, 0.3]], "Mg": [[3.1, 7.83, 4.43], [5.28, 6.59, 9.83], [4.48, 1.73, 7.01], [6.38, 0.1, 5.49], [7.96, 6.67, 1.81], [1.18, 5.05, 6.52], [3.34, 6.59, 1.39], [10.32, 3.35, 8.57], [10.02, 2.86, 1.38], [8.8, 8.41, 4.07]], "O": [[3.89, 5.24, 10.32], [4.28, 8.04, 0.46], [7.61, 1.65, 5.18], [4.92, 5.83, 2.42], [5.5, 3.37, 6.35], [0.96, 1.77, 2.39], [10.02, 5.39, 7.86], [3.18, 4.34, 5.09], [7.59, 0.47, 10.12], [2.55, 6.39, 3.26], [0.52, 1.53, 9.41], [7.77, 4.77, 2.53], [10.0, 10.32, 4.09], [8.07, 7.12, 7.42], [3.2, 2.56, 10.33], [7.32, 8.59, 1.54], [2.67, 6.17, 7.2], [7.38, 4.34, 8.32], [5.83, 0.75, 1.87], [2.86, 3.67, 2.57], [10.26, 9.57, 1.46], [4.72, 6.5, 5.09], [9.81, 8.34, 5.83], [6.31, 1.0, 7.49], [0.25, 4.44, 2.38], [6.5, 8.67, 8.71], [0.47, 0.34, 6.77], [0.82, 7.61, 8.36], [5.28, 3.44, 2.97], [1.95, 9.52, 3.94], [9.32, 4.19, 10.26], [6.22, 8.41, 6.03], [9.07, 7.17, 10.36], [9.63, 2.85, 4.17], [8.12, 4.57, 5.84], [6.53, 3.13, 0.57], [9.24, 9.46, 8.59], [8.85, 2.08, 7.93], [5.09, 8.59, 3.62], [7.45, 9.94, 3.86], [0.91, 3.21, 6.86], [4.75, 0.09, 9.64], [9.65, 6.83, 3.06], [2.09, 1.64, 4.99], [7.3, 7.02, 4.07], [2.11, 8.48, 6.14], [5.56, 6.41, 7.77], [1.51, 4.37, 9.49], [3.43, 0.78, 2.69], [1.36, 6.56, 0.99], [3.4, 8.42, 8.47], [2.8, 1.26, 7.86], [6.72, 5.68, 0.42], [8.54, 1.66, 2.1], [4.5, 0.47, 5.46], [0.6, 5.14, 4.68], [2.38, 10.03, 10.36], [3.75, 3.83, 8.12]], "Si": [[5.88, 7.52, 4.58], [3.71, 9.23, 9.89], [3.1, 4.07, 9.57], [6.51, 7.68, 7.47], [2.28, 7.71, 7.56]]}}, "density": {"method": "The volume that VASP's r²SCAN+rVV10 gave after the learned potential's quench.", "known_error": "It was 4% from the measured density (root mean square) in 45 oxide glasses and dense films.", "g_per_cm3": 4.46}, "thermal_conductivity": {"method": "Calculated by the harmonic theory of Allen and Feldman, in r²SCAN+rVV10 without spin, by our plane-wave PAW DFT code. That relaxed the cell's atoms again at its volume, to 0.003 eV/Å, and found its force constants by perturbation theory, at 500 eV and Γ. They were interpolated to 4×4×4 wavevectors, with the long-ranged forces of the Born charges. A mode's diffusivity sums its couplings to the others by the heat flux, and we gave that sum's delta function a Gaussian's standard deviation of 1.4 meV, which is four spacings of the lower half of the modes. The modes have Bose–Einstein statistics, and the structure is frozen at every temperature. Anharmonicity, the long free paths of sound waves, any electrons' heat and a film's interfaces are left out.", "known_error": "It usually reads low, and it failed its check on films. For about 55 bulk oxide glasses at room temperature, it gave a median 0.8 of the measured value, and 0.65 to 1.1 for eight in ten. About a quarter of those were measured as diffusivities, which we multiplied by our own heat capacities. For 19 oxide and nitride films the median was 0.8 too, but that range was 0.5 to 1.6, and it predicted the changes between one laboratory's films no better than assuming none. In–Zn and In–Ga–Zn oxides read 0.45 to 0.75, and no oxide of Hf or Zr could be checked. Other temperatures are nearly unchecked, and the cold values can be much lower still, as Si₃N₄'s was at 100 K.", "at_300_k_w_per_m_k": 1.02, "along_x_y_and_z_at_300_k_w_per_m_k": [1.06, 1.07, 0.938], "by_temperature_w_per_m_k": {"100 K": 0.434, "150 K": 0.657, "200 K": 0.82, "250 K": 0.937, "300 K": 1.02, "400 K": 1.13, "500 K": 1.19, "600 K": 1.23}}, "dielectric_response": {"method": "Perturbation theory in r²SCAN+rVV10 by our DFT code, on a shifted 2×2×2 mesh, with the ions' part from the harmonic modes at Γ. One soft mode can dominate that part in a cell.", "known_error": "These weren't themselves checked against measurements. In 356 oxide cells both constants were a median 2% above those of a method in VASP, whose static constant erred by about 25% against measured oxides. That one was 1.6 to 1.8 times too high for five of nine films with much La or Zr, and only 0.4 to 0.6 of the four highest measured constants, those of Nb₂O₅, SrTa₂O₆, LaLuO₃ and a bismuth borate.", "electronic_dielectric_constant": 3.05, "static_dielectric_constant": 11.2, "mean_born_charges_e": {"Al": 2.75, "Hf": 4.55, "Mg": 2.06, "O": -1.95, "Si": 3.27}}, "run_times": ["r²SCAN+rVV10 relaxation, perturbation theory with a field and Allen–Feldman sums in our DFT code (96 atoms): 385 s on 16 vCPUs (AMD EPYC)."]}